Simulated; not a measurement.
{"formula": "Ca3Ge3Mo2O12", "space_group": "Ia-3d", "property": "band gap", "method": {"name": "HSE06, without phonons or spin–orbit coupling", "program": "dft", "known_error": "In our one test on a magnet of a 4d or 5d metal HSE06's gap was about 2 eV wider than the measured one, and in 44 magnetic insulators of 3d metals it missed by 0.7 eV on average."}, "notes": ["Excitations within a partly filled d shell can absorb light far below this gap.", "An atomic sphere holds only a third to three quarters of a 4d or 5d ion's spin.", "The remaining notes are on the crystal's structure and ground state.", "The gap in r²SCAN+U may be too narrow, but a U on Mo or W can also open a gap in a crystal that is really a metal.", "r²SCAN+U can choose the wrong magnetic order, or give one to a crystal that really has none."], "caution": "Some of these results are doubtful; see the notes after them.", "structure": {"cell": {"a": 12.547}, "sites": [["Ca", "24c", 0.125, 0, 0.25], ["Ge", "24d", 0.375, 0, 0.25], ["Mo", "16a", 0, 0, 0], ["O", "96h", 0.0351, 0.0546, 0.6567]], "relaxed_in": "r²SCAN+U (U = 2.7 eV on Mo)", "starting_structure": "a calculated one from the Alexandria database"}, "values": {"band_gap_eV": 2.69, "gap_type": "indirect", "valence_top_at": "H", "conduction_bottom_at": "Γ", "least_direct_gap_eV": 2.73, "least_direct_gap_at": "Γ", "sizes_of_the_largest_moments_within_atomic_spheres_μB": {"Mo": 1.75}}, "ground_state": {"method": "r²SCAN+U", "program": "dft", "energy_above_hull_meV_per_atom": 0, "band_gap_eV": 2.63, "magnetic_order": "antiferromagnetic"}, "notes_on_the_results": {"notes": ["HSE06 can hold up moments and open a false gap in a compound of a 4d or 5d metal that is really a metal, as many ruthenates and molybdates are."]}, "run_times": {"this_property": ["HSE06 single point, 2 runs (80 atoms, 2×2×2 k-mesh, spin-polarised): 72 s to 2.2 min each on 32 vCPUs (Intel Xeon).", "PBEsol+U single point (80 atoms, 2×2×2 k-mesh, spin-polarised): 69 s on 4 vCPUs (Intel Xeon).", "Together these used 1.9 vCPU-hours."]}}